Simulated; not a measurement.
{"formula": "LiCaYBr6", "space_group": "P-31c", "property": "point defect", "of": {"defect": "Br vacancy"}, "method": {"name": "r²SCAN+rVV10 supercell at one k-point, searched from several starting structures in PBEsol, corrected for its size, and set against HSE06's band edges", "program": "VASP 6.6.1, with our DFT code for the band edges and the permittivity, and pydefect 0.10.1 for the correction", "known_error": "Seven anion vacancies' levels were 0.6 eV from measured ones on average; formation energies were 0.5 eV off for Schottky and Frenkel pairs, nearly all in halides, and a like calculation of neutral oxygen vacancies was 0.8 eV off."}, "notes": ["Charges from +1 to −1 were calculated, in a supercell of 54 atoms whose images lie 12.0 Å apart. There, at one mean-value k-point, away from Γ, VASP relaxed eight defect structures with PBEsol, and then, with r²SCAN+rVV10, the best at each charge that the defect held. A relaxation stops, often at its first step in the second functional, once it is predicted to gain under 4 meV more in the first or 8 meV in the second, and that gain is counted. One that runs out of steps may have up to 50 meV left. The size correction (after Kumagai and Oba) uses a static permittivity of 8.3 to 8.7 by axis.", "The remaining notes are on the crystal's structure and ground state.", "The gap of a halide in r²SCAN+rVV10 is typically 25 to 35% too narrow, by our tests."], "caution": "Some of these results are doubtful; see the notes after them.", "structure": {"cell": {"a": 6.932, "c": 12.756}, "sites": [["Li", "2c", "1/3", "2/3", 0.25], ["Ca", "2b", 0, 0, 0], ["Y", "2d", "2/3", "1/3", 0.25], ["Br", "12i", 0.0074, 0.3499, 0.127]], "relaxed_in": "r²SCAN+rVV10", "starting_structure": "a calculated one from the Alexandria database"}, "values": {"host_band_gap_eV": 5.22, "stable_charges": [1, 0, -1], "transition_levels": [{"charges": "+1/0", "above_valence_band_eV": 4.05, "below_conduction_band_eV": 1.17}, {"charges": "0/-1", "above_valence_band_eV": 4.79, "below_conduction_band_eV": 0.42}], "formation_energy_with_fermi_level_at_valence_band_top_eV": {"+1": -2.46, "0": 1.58, "-1": 6.38}, "formation_energy_with_fermi_level_in_mid_gap_eV": 0.15, "growth_for_these_energies": {"favours_the_defect": "most", "chemical_potentials_from_elements_at_0_K_eV": {"Br": -2.67}, "in_equilibrium_with": ["the phases into which the crystal would decompose, in its place", "solid YBr₃ (structure by analogy)", "solid Y₂Br₅ (structure by analogy)"]}, "opposite_growth": {"chemical_potentials_from_elements_at_0_K_eV": {"Br": -1.08}, "in_equilibrium_with": ["the phases into which the crystal would decompose, in its place", "Br₂ gas at 1000 K and 1 bar"], "adds_to_formation_energy_eV": 1.59}, "unpaired_electrons": {"+1": 0, "0": 1, "-1": 0}, "capture_of_a_carrier": {"charge_before": 0, "captures": "hole", "zero_phonon_line_eV": 4.05, "relaxation_energy_eV": 1.2, "mean_phonon_energy_meV": 20, "huang_rhys_factor": 59.3, "classical_barrier_to_nonradiative_capture_eV": 1.68, "emission_peak_if_radiative_eV": 2.84, "emission_width_at_300_K_eV": 0.6}}, "ground_state": {"method": "r²SCAN+rVV10", "program": "our DFT code", "energy_above_hull_meV_per_atom": 9, "magnetic_order": "none"}, "notes_on_the_results": {"notes": ["Aligned by the mean electrostatic potential, HSE06's valence-band top lies 0.45 eV below r²SCAN+rVV10's, and its conduction-band bottom 0.31 eV above r²SCAN+rVV10's, whose gap is 4.46 eV with the supercell's settings. Unless it is said below, a deep level stays put while those edges move, so its depth changes by that edge's shift.", "At a charge of +1, its nearest Li (at first 2.73 Å away) moves about 0.35 Å outwards, its nearest Y (at first 2.79 Å away) moves about 0.45 Å outwards, and its nearest Ca (at first 2.90 Å away) moves about 0.35 Å outwards. At a charge of 0, with one unpaired electron and 70% of the atoms' spin on one Y, its nearest Li (at first 2.73 Å away) moves about 0.05 Å outwards, its nearest Y (at first 2.79 Å away) moves about 0.15 Å inwards, and its nearest Ca (at first 2.90 Å away) moves about 0.2 Å inwards. At a charge of −1, one Ca atom nearby moves 1.0 Å towards the site, and then has 4 Br at 3.01 to 3.03 Å.", "These energies put the crystal 9 meV per atom above its competing phases of other formulas, which is within the functional's error, so it is taken as level with them, which narrows the chemical potentials' range or fixes them.", "At a charge of 0 the defect can capture a hole from the valence-band top, which frees 4.05 eV. The atoms then move, by 9.0 amu^½ Å in mass-weighted distance, and give 1.20 eV to phonons, so the emission peaks at 2.84 eV. Of that relaxation, 0.31 eV is the correction for the cell's size, mostly for the ions' polarisation beyond it. The motion and its forces are only those within the cell. By the forces that set off that motion, the phonons' mean energy is 20 meV, and so the Huang–Rhys factor is 59. That makes the band 0.37 eV wide at half its height in the cold, and 0.60 eV at 300 K. The two states' parabolas cross 1.7 eV up, which is the classical barrier to capture without light. Any error in HSE06's gap passes into these energies. Stiff modes rule the phonons' mean energy, so the Huang–Rhys factor is a lower bound. The hole is taken from its band's edge, though by this method it first traps itself in this crystal, by 0.63 eV, which would lower the zero-phonon line by as much. In our tests in GaN, this method's emission peaks were 0.15 to 0.9 eV too low.", "Br₂ is taken as no richer than at 1000 K and 1 bar, and all else is at 0 K. With the Fermi level less than 2.46 eV above the valence-band top its energy is below zero, so it would form until it had pushed the Fermi level back.", "By this method, the last electron at a charge of −1 is bound hardly more deeply, if at all, than one that traps itself in the perfect crystal, which gains 0.31 eV with its self-interaction avoided. So it may belong or pass to the host, and that charge may not be stable. Only the nearest neighbours are listed, so longer bonds may be left out. HSE06 often makes so wide a gap too narrow, by a few tenths of an eV or, in the widest, by over 2 eV, so levels may lie further from one edge or both than is given, and one just inside the true gap may be missed. The edges' error also passes into the formation energies of charged states, and of those with a shallow or localised carrier."]}, "run_times": {"this_property": ["Our DFT code, r²SCAN single point, 2 runs (18 atoms): 13 s (32 k-points) and 17 s (75 k-points) on 4 vCPUs (Intel Xeon).", "Our DFT code, r²SCAN single point with band energies (18 atoms, 32 k-points, bands at 25 k-points): 7 s on 16 vCPUs (Intel Xeon).", "Our DFT code, r²SCAN single point with band energies, 2 runs (18 atoms): 18 s (48 k-points, bands at 4 k-points) and 19 s (32 k-points, bands at 9 k-points) on 4 vCPUs (Intel Xeon).", "Our DFT code, HSE06 single point (18 atoms, 12 k-points): 29 s on 16 vCPUs (Intel Xeon).", "Our DFT code, r²SCAN DFPT Γ-point phonons, permittivity and Born charges with their ground state (18 atoms, 32 k-points, further k-points of its own for the field's response): 39 s on 16 vCPUs (Intel Xeon).", "pydefect, finite-size charge corrections, 9 runs: 1 to 3 s each on 4 vCPUs (AMD EPYC), summing to 20 s.", "Its runs, timed or not, include those on the perfect crystal, and any on an element, but not those behind its hull of competing phases."]}}